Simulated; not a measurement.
{"formula": "Ca8Mg2Au", "space_group": "C2/m", "property": "relaxed structure and formation energy", "method": {"name": "r²SCAN", "program": "dft", "known_error": "On alloys and other crystals with few anions or none in our tests, it missed measured formation enthalpies by 0.05 eV per atom and volumes by 1.5% on average. Its competing phases and elements may have used any of our builds. Put on one zero, their energies agreed within 0.13 meV per atom in nine of ten, but about one magnetic run in fifty ended in another state."}, "notes": ["A learned potential took the relaxation's first steps, and DFT finished it. No distortion of lower symmetry was looked for, except any that an order of spins or orbitals brings, so the crystal may be unstable against one.", "The values with spin–orbit coupling rest on a further run, with no atom moved. All the others leave it out.", "The hull is built from a list of measured and predicted phases of these elements, in the same method. Most of those were relaxed by a learned potential and then loosely by DFT, which in a few left the potential's cell as it was.", "In our tests the cohesive energies of 22 transition metals missed by 0.4 eV per atom on average, and a compound carries its elements' errors in proportion.", "The states at the Fermi level are averaged over about 0.1 eV.", "A label such as Ca1 counts that element's sites, in the structure's order.", "The formation energy is relative to fcc Ca, hcp Mg and fcc Au.", "Our list of phases has no other structure of this formula, so none was compared."], "values": {"formation_energy_eV_per_atom": -0.167, "energy_above_hull_meV_per_atom": 52, "cohesive_energy_eV_per_atom": 2.3, "band_gap_eV": 0.0, "states_at_fermi_level_per_eV_per_atom": 1.08, "unenhanced_sommerfeld_coefficient_mJ_per_K2_per_mol_of_atoms": 2.55, "density_g_per_cm3": 2.45, "volume_Å3_per_atom": 34.84, "magnetic_order": "none", "formation_energy_with_spin_orbit_eV_per_atom": -0.173, "band_gap_with_spin_orbit_eV": 0.0, "states_at_fermi_level_with_spin_orbit_per_eV_per_atom": 1.06, "dimensions_of_bonding": 3, "is_polar": false, "nearest_neighbours_Å": {"Ca–Au": 2.93, "Ca–Mg": 3.37}, "neighbours": {"Ca1": "1 Au at 3.01 Å, 7 Ca at 3.58 to 3.93 Å and 2 Mg at 3.66 Å", "Ca2": "1 Au at 2.93 Å, 3 Mg (1 at 3.42 and 2 at 3.53 Å) and 7 Ca at 3.69 to 3.86 Å", "Ca3": "4 Mg (1 at 3.37, 2 at 3.61 and 1 at 4.01 Å) and 10 Ca at 3.69 to 4.25 Å", "Ca4": "2 Au at 3.34 Å, 1 Mg at 3.37 Å and 8 Ca at 3.42 to 4.25 Å", "Mg": "10 Ca at 3.37 to 4.01 Å", "Au": "8 Ca (2 at 2.93, 2 at 3.01 and 4 at 3.34 Å) [distorted cube]"}, "lowest_mixture_of_other_formulas": [{"formula": "Ca4MgAu", "space_group": "F-43m", "share_of_atoms": 0.545, "formation_energy_eV_per_atom": -0.368, "structure_is_from": "Alexandria"}, {"formula": "Ca", "share_of_atoms": 0.318}, {"formula": "CaMg2", "space_group": "P6_3/mmc", "share_of_atoms": 0.136, "formation_energy_eV_per_atom": -0.131, "structure_is_from": "the Materials Project"}], "energy_above_that_mixture_meV_per_atom": 52}, "structure": {"cell": {"a": 19.369, "b": 5.733, "c": 7.315, "beta": 109.35}, "sites": [["Ca", "4i", 0.0929, 0, 0.4212], ["Ca", "4i", 0.145, 0, 0.9555], ["Ca", "4i", 0.2936, 0, 0.7135], ["Ca", "4i", 0.4836, 0, 0.2158], ["Mg", "4i", 0.3191, 0, 0.2801], ["Au", "2a", 0, 0, 0]], "relaxed_in": "r²SCAN", "before_relaxation": {"source": "a calculated one from the Alexandria database", "space_group": "C2/m", "cell": {"a": 19.526, "b": 5.599, "c": 7.328, "beta": 107.88}, "sites": [["Ca", "4i", 0.0935, 0, 0.4291], ["Ca", "4i", 0.1477, 0, 0.96], ["Ca", "4i", 0.2927, 0, 0.7065], ["Ca", "4i", 0.4805, 0, 0.2159], ["Mg", "4i", 0.3163, 0, 0.2724], ["Au", "2a", 0, 0, 0]]}}, "notes_on_the_results": {"notes": ["No moments survive from a start with parallel spins. The first, coarse run had moments, which died in the relaxation."]}, "run_times": {"relaxation_and_ground_state": ["The learned potential PET-MAD, first guess at the structure, which DFT may not use (11 atoms): 9 s on 4 vCPUs (AMD EPYC).", "r²SCAN single point, 2 runs (11 atoms): 13 s (100 k-points, light settings) and 34 s (24 k-points, spin-polarised) on 4 vCPUs (AMD EPYC).", "r²SCAN single point, 2 runs (11 atoms): 12 s (243 k-points) and 14 s (100 k-points, spin-polarised, light settings) on 16 vCPUs (AMD EPYC).", "r²SCAN relaxation (11 atoms, 120 k-points, spin-polarised, 4 steps): 36 s on 16 vCPUs (AMD EPYC).", "r²SCAN single point with band energies (11 atoms, 144 k-points, bands at 164 k-points): 28 s on 16 vCPUs (AMD EPYC).", "r²SCAN single point with density of states (11 atoms, 48 k-points, 384-point k-mesh for the density of states): 13 s on 16 vCPUs (AMD EPYC).", "r²SCAN+SOC single point with density of states (11 atoms, 48 k-points, 384-point k-mesh for the density of states): 46 s on 16 vCPUs (AMD EPYC).", "Together these used 43 vCPU-minutes."]}}